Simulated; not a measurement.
{"formula": "RbMgBO3", "space_group": "P2_13", "property": "large polarons", "method": {"name": "r²SCAN, by Fröhlich's model and Feynman's solution of it, from the band masses, the Born charges and the vibrations at Γ", "program": "dft", "known_error": "In our tests on six simple semiconductors and halides, the electrons' coupling lay within 20% of the value that follows from measurements in five (listed by Devreese, arXiv:cond-mat/0004497) and was half of it in CuCl (whose measured phonon we took from memory), and holes, edges of d or f bands and compounds of Pb, Bi or Po weren't tested."}, "notes": ["Masses are in electron masses, at the polar phonons' energy from each band edge, and α is the Fröhlich coupling. The model leaves out short-range forces, which can trap a carrier whatever its α.", "Here k is in the reciprocal vectors of the cell that is given.", "The remaining notes are on the crystal's structure and ground state.", "The gap in r²SCAN is typically 20 to 30% too narrow, by our tests."], "structure": {"cell": {"a": 6.936}, "sites": [["Rb", "4a", 0.1079, 0.1079, 0.1079], ["Mg", "4a", 0.39, 0.39, 0.39], ["B", "4a", 0.8531, 0.8531, 0.8531], ["O", "12b", 0.0002, 0.347, 0.7797]], "relaxed_in": "r²SCAN", "starting_structure": "a calculated one from the Materials Project"}, "values": {"electron_frohlich_coupling": 2.86, "electron_polaron_binding_meV": 156, "electron_polaron_mass_m_e": 0.94, "hole_frohlich_coupling": 12.1, "hole_polaron_binding_meV": null, "hole_polaron_mass_m_e": null, "mean_longitudinal_polar_phonon_meV": 53}, "ground_state": {"method": "r²SCAN", "program": "dft", "energy_above_hull_meV_per_atom": 0, "magnetic_order": "none"}, "notes_on_the_results": {"notes": ["ε∞ is 2.47 and ε₀ is 5.86, and 1/ε∞ − 1/ε₀, as a mean over directions, is 0.235. The longitudinal polar modes that screen most lie between 19 and 172 meV. One mean stands for them only roughly.", "Electrons, at Γ: the conductivity mass is 0.51, and α uses ⟨√m⟩² = 0.51. Summed over the polar modes, α is 2.86, and with a mean phonon of 53 meV the length √(ħ/2mω) is 11.9 Å. The polaron is bound by 156 meV, and its mass is 0.94.", "Holes, at a point near k = (0.23, 0.17, 0.17): the conductivity mass is 6.9, and α uses ⟨√m⟩² = 9.2. Summed over the polar modes, α is 12.11, and with a mean phonon of 53 meV the length √(ħ/2mω) is 2.8 Å. The polaron is bound by 968 meV, and its mass is 2700. With the band's anisotropy, the coupling adds to the polaron's mass, to first order, as α = 15.09 would in a round band. By direction and band, the masses run from about 2.1 to 24 or more, so one mass stands for them only roughly. The polaron's binding and mass count as no value, since so strongly coupled a carrier may well trap itself and hop, which a large polaron's model doesn't describe.", "Each band within 0.12 eV of an edge is calculated out to 0.4 Å⁻¹ from it, and interpolated smoothly between the calculated directions. The conductivity mass is from the carriers' mean squared speed in those bands, by Boltzmann's weights. Their kT is set to two fifths of the phonons' energy, so that a parabolic band's current would be carried at that energy.", "For the coupling and the range of masses, a band is taken as a parabola in each direction, which understates α and the polaron's mass where it flattens further out. Where it doesn't reach the phonons' energy, the parabola is fitted where it comes nearest to that, and is rough. In the coupling, a split-off band counts by its Boltzmann factor at 300 K, or is left out if it's over 0.04 eV away and flat in some direction. A polaron's mass is the conductivity mass times the factor that Feynman's whole solution gives for the ellipsoid that best fits its band."]}, "run_times": {"this_property": ["r²SCAN DFPT Γ-point phonons, permittivity and Born charges with their ground state (24 atoms, 32 k-points, further k-points of its own for the field's response): 34 s on 16 vCPUs (AMD EPYC).", "r²SCAN single point with band energies, 2 runs (24 atoms, 32 k-points): 13 s (bands at 56 k-points) and 40 s (bands at 393 k-points) on 16 vCPUs (AMD EPYC).", "r²SCAN single point with band energies (24 atoms, 32 k-points, bands at 1 k-point): 9 s on 4 vCPUs (AMD EPYC).", "Together these used 24 vCPU-minutes."]}}